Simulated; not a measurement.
{"formula": "MgAl2Se4", "space_group": "R-3m", "property": "point defect", "of": {"defect": "Se vacancy", "site": ["Se", "6c", 0, 0, 0.2962]}, "method": {"name": "r²SCAN+rVV10 supercell at one k-point, searched from several starting structures in PBEsol, corrected for its size, and set against HSE06's band edges", "program": "VASP 6.6.1, with our DFT code for the band edges and the permittivity, and pydefect 0.10.1 for the correction", "known_error": "Seven anion vacancies' levels were 0.6 eV from measured ones on average; formation energies were 0.5 eV off for Schottky and Frenkel pairs, nearly all in halides, and a like calculation of neutral oxygen vacancies was 0.8 eV off."}, "notes": ["The remaining notes are on the crystal's structure and ground state.", "The gap in r²SCAN+rVV10 is typically 20 to 30% too narrow, by our tests."], "caution": "Some of these results are doubtful; see the notes after them.", "values": {"host_band_gap_eV": 2.08, "stable_charges": [2, 1, 0], "further_charges_may_be_stable": true, "transition_levels": [{"charges": "+2/+1", "above_valence_band_eV": 0.67, "below_conduction_band_eV": 1.41}, {"charges": "+1/0", "above_valence_band_eV": 0.85, "below_conduction_band_eV": 1.23}], "formation_energy_with_fermi_level_at_valence_band_top_eV": {"+2": -0.38, "+1": 0.29, "0": 1.14}, "formation_energy_with_fermi_level_in_mid_gap_eV": 1.14, "growth_for_these_energies": {"favours_the_defect": "most", "chemical_potentials_from_elements_at_0_K_eV": {"Se": -1.66}, "in_equilibrium_with": ["elemental Al", "solid Al₂Se₃ (structure by analogy)"]}, "opposite_growth": {"chemical_potentials_from_elements_at_0_K_eV": {"Se": -0.07}, "in_equilibrium_with": ["solid MgSe from the Materials Project", "solid MgSe₂ from the Materials Project"], "adds_to_formation_energy_eV": 1.59}, "unpaired_electrons": {"+2": 0, "+1": 1, "0": 0}, "capture_of_a_carrier": {"charge_before": 1, "captures": "electron", "zero_phonon_line_eV": 1.23, "relaxation_energy_eV": 0.91, "mean_phonon_energy_meV": 27, "huang_rhys_factor": 33.7, "classical_barrier_to_nonradiative_capture_eV": 0.03, "emission_peak_if_radiative_eV": null, "emission_width_at_300_K_eV": null}}, "structure": {"cell": {"a": 3.875, "c": 38.693}, "sites": [["Mg", "3a", 0, 0, 0], ["Al", "6c", 0, 0, 0.2372], ["Se", "6c", 0, 0, 0.1234], ["Se", "6c", 0, 0, 0.2962]], "relaxed_in": "r²SCAN+rVV10", "starting_structure": "a calculated one from the Materials Project"}, "ground_state": {"method": "r²SCAN+rVV10", "program": "our DFT code", "energy_above_hull_meV_per_atom": 23, "magnetic_order": "none"}, "notes_on_the_results": {"notes": ["Charges from +2 to 0 were calculated, in a supercell of 49 atoms whose images lie 10.3 Å apart. There, at one mean-value k-point, away from Γ, VASP relaxed nine defect structures with PBEsol, and then, with r²SCAN+rVV10, the best at each charge that the defect held. A relaxation stops, often at its first step in the second functional, once it is predicted to gain under 4 meV more in the first or 8 meV in the second, and that gain is counted. One that runs out of steps may have up to 50 meV left. The size correction (after Kumagai and Oba) uses a static permittivity of 6.4 to 9.0 by axis. Of two sites it is on the one that is lowest at a charge of +2, by 2.47 eV in PBEsol. Its other charges were started only there, and on another site its levels may differ.", "Aligned by the mean electrostatic potential, HSE06's valence-band top lies 0.32 eV below r²SCAN+rVV10's, and its conduction-band bottom 0.03 eV above r²SCAN+rVV10's, whose gap is 1.73 eV with the supercell's settings. Unless it is said below, a deep level stays put while those edges move, so its depth changes by that edge's shift.", "At a charge of +2, one Al atom nearby moves 1.6 Å away from the site, and then has 4 Se at 2.39 to 2.72 Å. At a charge of +1, with one unpaired electron and 50% of the atoms' spin on one Al, its nearest Al (at first 2.29 Å away) moves about 0.15 Å inwards, and its 3 nearest Mg (at first 2.66 Å away) move about 0.25 Å outwards. At a charge of 0, its nearest Al (at first 2.29 Å away) moves about 0.8 Å inwards, and its 3 nearest Mg (at first 2.66 Å away) move about 0.1 Å outwards.", "These energies put the crystal 3 meV per atom above its competing phases of other formulas, which is within the functional's error, so it is taken as level with them, which narrows the chemical potentials' range or fixes them.", "At a charge of +1 the defect can capture an electron from the conduction-band bottom, which frees 1.23 eV. The atoms then move, by 4.9 amu^½ Å in mass-weighted distance, and give 0.91 eV to phonons, so the emission peaks at 0.32 eV. Of that relaxation, 0.14 eV is the correction for the cell's size, mostly for the ions' polarisation beyond it. The motion and its forces are only those within the cell. By the forces that set off that motion, the phonons' mean energy is 27 meV, and so the Huang–Rhys factor is 34. That makes the band 0.37 eV wide at half its height in the cold, and 0.53 eV at 300 K. The two states' parabolas cross 0.03 eV up, which is the classical barrier to capture without light. Any error in HSE06's gap passes into these energies. Stiff modes rule the phonons' mean energy, so the Huang–Rhys factor is a lower bound. By these energies so much of what the capture frees goes to phonons that it would hardly give light, so its peak and width are only for information. In our tests in GaN, this method's emission peaks were 0.15 to 0.9 eV too low.", "No run was made at a negative charge, since the search stops where PBEsol shows no level of the defect's own for more electrons, so such a state isn't ruled out.", "With the Fermi level less than 0.19 eV above the valence-band top its energy is below zero, so it would form until it had pushed the Fermi level back.", "The charge +1 is stable by only 0.09 eV, which is within this method's error, so it may not be stable at all. Only the nearest neighbours are listed, so longer bonds may be left out.", "The remaining notes are on the crystal's structure and ground state.", "The crystal lies 23 meV per atom above another structure of this formula, one built by analogy with a form of ZnAl₂Se₄, in space group I-4."]}, "run_times": {"this_property": ["Our DFT code, r²SCAN single point, 2 runs (7 atoms): 10 s (256 k-points) and 11 s (64 k-points) on 4 vCPUs.", "Our DFT code, r²SCAN single point with band energies, 3 runs (7 atoms): from 6 s (128 k-points, bands at 4 k-points) to 9 s (64 k-points, bands at 59 k-points) on 4 vCPUs, summing to 23 s.", "Our DFT code, HSE06 single point with band energies (7 atoms, 64 k-points, bands at 2 k-points): 21 s on 16 vCPUs (AMD EPYC).", "Our DFT code, r²SCAN DFPT Γ-point phonons, permittivity and Born charges with their ground state (7 atoms, 98 k-points, 392-point k-mesh for the density and further k-points of its own for the field's response): 3.4 min on 4 vCPUs (Intel Xeon Platinum 8259CL).", "pydefect, finite-size charge corrections, 8 runs: 2 s each on 4 vCPUs, summing to 16 s.", "Its runs, timed or not, include those on the perfect crystal, and any on an element, but not those behind its hull of competing phases."]}}